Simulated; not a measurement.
{"formula": "Tb4Fe3B6", "space_group": "C2/m", "property": "surface energy and work function", "of": {"face": "(1 0 0)", "terminations": ["Tb, with FeB2 at 0.51 Å beneath it as cut", "Fe, with 2 B at 0.35 Å beneath it as cut"]}, "method": {"name": "r²SCAN on a slab", "program": "our DFT code", "known_error": "In our r²SCAN tests on four faces of Fe and Ni, work functions were 0.25 to 1.0 eV too low, and Fe's mean surface energy matched measurement; other magnets' are untested."}, "notes": ["The slab was started in the crystal's magnetic order, and no other was tried at the face.", "The surface stress is rough: in our test on one face of a metal, it went from 0.8 to 1.9 N/m with the mesh and the thickness.", "The moments are sizes, for each element's outermost atoms, however deep those lie. Each is within a sphere whose radius is about 0.4 of its atom's shortest bond, so a change in that bond at the face changes the value by that alone.", "The cut breaks 14.9 Tb–B (2.65 to 2.66 Å), 14.9 Tb–Fe (3.05 to 3.22 Å), 9.9 Tb–Tb (3.08 to 3.54 Å), 5.0 B–B (1.78 Å), 5.0 Fe–B (2.15 Å) and 2.5 Fe–Fe (2.48 Å) bonds per nm², for the two new faces together.", "The slab's two sides differ, so its energy and stress are their means, and any pair of numbers is in the order of the terminations.", "The slab is bare and stoichiometric. A learned potential (PET-OMat) chose its cut and starting positions, from which r²SCAN relaxed it, with its middle held. A reconstruction may have been missed, and no other thickness was tried.", "The remaining notes are on the crystal's structure and ground state.", "Tb is calculated as trivalent, with its 4f electrons held in the core, so their moment and levels are left out. Its PAW file is pslibrary's, regenerated with an added f projector that was set by agreement with VASP.", "r²SCAN puts the magnetic metals Cr, Fe and Co too low in energy beside many of their compounds, so one that has been made can seem unstable, most of all where that element is among its competing phases.", "r²SCAN can give a metal moments that are too large, or that the real one lacks, and can choose the wrong order."], "structure": {"cell": {"a": 9.282, "b": 5.335, "c": 7.558, "beta": 105.34}, "sites": [["Tb", "4i", 0.2253, 0, 0.77], ["Tb", "4i", 0.4433, 0, 0.2313], ["Fe", "2a", 0, 0, 0], ["Fe", "4i", 0.1277, 0, 0.3322], ["B", "4h", 0, 0.1678, 0.5], ["B", "8j", 0.1668, 0.3339, 0.5012]], "relaxed_in": "r²SCAN", "starting_structure": "a calculated one from the Materials Project", "slab": {"atoms": 78, "thickness_A": 13.4, "surface_cell": {"a": 5.34, "b": 15.12, "gamma": 90.0}}}, "values": {"mean_surface_energy_J_per_m2": 1.81, "work_function_eV": [2.53, 3.61], "mean_tensile_surface_stress_averaged_over_directions_N_per_m": 1.8, "outer_atoms_move_out_from_slab_middle_A": [{"Tb": 0.15}, {"Fe": -0.06}], "moment_within_spheres_of_topmost_atoms_μB": [{"Fe": 2.9}, {"Fe": 2.7}], "their_moment_within_spheres_in_the_crystal_μB": [{"Fe": 3.01}, {"Fe": 1.85}]}, "ground_state": {"method": "r²SCAN", "program": "our DFT code", "energy_above_hull_meV_per_atom": 70, "magnetic_order_without_4f_moments": "antiferromagnetic"}, "notes_on_the_results": {"notes": ["The remaining notes are on the crystal's structure and ground state.", "The crystal's relaxation began in space group R-3m with 13 atoms in the primitive cell, and didn't keep that symmetry."]}, "run_times": {"this_property": ["The learned potential PET-OMat, first guess at the structure, which DFT may not use (26 atoms): 10 s on 4 vCPUs (AMD EPYC).", "The learned potential PET-OMat, screening and relaxations of candidate slabs, 4 runs: from 73 s (at most 96 atoms, 1 face) to 2.9 min (at most 165 atoms, 7 faces) on 16 vCPUs, summing to 8.7 min.", "Our DFT code, r²SCAN relaxation in a fixed cell, 6 runs (spin-polarised, cell with vacuum): from 2.3 min (52 atoms, 28 k-points, 5 steps) to 41 min (78 atoms, 20 k-points, 14 steps) on 16 vCPUs, summing to 97 min.", "Our DFT code, r²SCAN single point, 9 runs (spin-polarised): from 3.3 min (26 atoms, 594 k-points) to 56 min (78 atoms, 44 k-points, cell with vacuum) on 16 vCPUs, summing to 2.4 h.", "Together these used 67 vCPU-hours.", "These runs were for 6 cuts of its faces together."]}}